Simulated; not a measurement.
{"formula": "Pd5AgBi", "space_group": "P4/mmm", "property": "optical response and colour of a metal", "method": {"name": "r²SCAN", "program": "dft", "known_error": "In our tests on 21 metals, its reflectance near 633 nm missed the measured one by 4 percentage points in the median, but by 19 to 28 in copper, TiN and AuAl₂, and in an earlier test by 38 in VN."}, "notes": ["The spectrum is that of independent particles, without local fields or spin–orbit coupling. The free electrons' damping isn't calculated, but taken as 0.1 eV. The transitions between bands are smeared by 0.1 eV, and their lifetimes, which would smooth peaks and dips, are left out.", "A reflectance is a flat surface's at normal incidence, and the colour is that of its mirror reflection in daylight. They and ε are means over polarisations. The film is free-standing and has that mean ε, and the sunlight is AM1.5G. The sphere is far smaller than the wavelength, and a value for a range is a mean over photon energy.", "The lowest plasmon is taken as the first energy at which ε₁ rises through zero with an ε₂ under 2, or under 5 if that zero is sharp."], "values": {"unscreened_plasma_energy_of_free_electrons_eV": 5.35, "least_unscreened_plasma_energy_over_polarisations_eV": 5.02, "polarisation_of_plasmon_and_onset": "along c", "lowest_plasmon_eV": null, "interband_onset_eV": null, "reflectance_percent": {"450 nm": 57, "550 nm": 60, "633 nm": 63, "650 nm": 63}, "permittivity_at_633_nm": {"ε1": -8.4, "ε2": 19}, "interband_ε2": {"0.5 eV": 68, "0.75 eV": 37, "1 eV": 32, "1.25 eV": 26, "1.5 eV": 24, "2 eV": 18, "3 eV": 11, "5 eV": 4.9}, "plasmonic_quality_−ε1/ε2_at_633_nm": 0.44, "colour_CIELAB": {"L*": 82, "a*": 1, "b*": 3, "C*": 3}, "sunlight_absorbed_by_an_opaque_piece_percent": 34, "daylight_through_a_10_nm_film_percent": 25, "width_of_hyperbolic_range_eV": 0.0, "absorption_of_a_small_sphere_in_water_um2_per_um3": {"400 to 700 nm": 18, "700 to 1350 nm": 4.9}, "mean_interband_ε2_from_800_to_2500_nm": 34}, "structure": {"cell": {"a": 3.979, "c": 7.783}, "sites": [["Pd", "1a", 0, 0, 0], ["Pd", "4i", 0, 0.5, 0.2559], ["Ag", "1c", 0.5, 0.5, 0], ["Bi", "1b", 0, 0, 0.5]], "relaxed_in": "r²SCAN", "starting_structure": "a calculated one from the Alexandria database"}, "ground_state": {"method": "r²SCAN", "program": "dft", "energy_above_hull_meV_per_atom": 62, "magnetic_order": "none"}, "notes_on_the_results": {"notes": ["The free electrons' plasma energy is 5.35 eV (5.0 across c and 6.0 along c). The plasmon is given for light polarised along c, where the crystal conducts best. That polarisation's ε₁ first rises through zero at 8.01 eV, but with an ε₂ of 2.3 that is too damped to count as a plasmon. With such a loss a zero counts only if its width is under a fifth of its energy, and this one's width is 4.94 eV. That polarisation has no plasmon up to 24 eV.", "For light polarised along c, the ε₂ of the transitions between bands is already over 1 at 0.3 eV, the lowest energy that is looked at, so no onset is given.", "At 633 nm, depending on the polarisation, it reflects 61% across c and 66% along c, a contrast of 5 points.", "The absorption of a small sphere of it in water has no strong, clear peak between 0.5 and 5 eV, but rises to 93 μm² per μm³ by 5 eV. The sphere's plasmon needs ε₁ near −3.5 and a small ε₂.", "From 7.23 eV to 8 eV, the highest that is looked at, ε₁ is negative for one polarisation and positive for another. But to count as hyperbolic it has to be larger in size than ε₂ in both, and no such range is 0.05 eV wide. Within that stretch it comes nearest at 7.70 eV, where ε is 0.28 + 2.4i across c and −0.29 + 2.3i along c."]}, "run_times": {"this_property": ["r²SCAN single point with independent-particle optics (7 atoms, 486 k-points, 125 bands, k·p interpolation between the k-points): 73 s on 4 vCPUs (AMD EPYC)."]}}